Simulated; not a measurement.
{"formula": "AgTaS3", "space_group": "Cmcm", "property": "Seebeck coefficient against doping and temperature", "of": {"carriers": "electrons"}, "method": {"name": "Boltzmann equation at a constant relaxation time, on HSE06's bands with spin–orbit coupling, as our own script fitted them to its levels and r²SCAN's", "program": "The DFT code and BoltzTraP2 26.3.1", "known_error": "In our tests on five undoped semimetals at 300 K, it had the wrong sign in two, and missed the measured coefficients by 8 to 79 μV/K, while it gave another, Fe₂VAl, a false gap of about 1 eV. In later tests with the DFT code on ScAs and WSi₂, whose bands overlap by over 1 eV, it had the right signs, and missed their small coefficients by up to 7 μV/K. In our tests on 16 doped crystals with gaps under 1 eV in r²SCAN, it missed 66 measured coefficients by 20 μV/K in the median, and nine in ten by under 70."}, "notes": ["BoltzTraP2 interpolated the bands from 177 k-points that symmetry leaves distinct, and misses further points near the edges by about 1 meV.", "Each mass is that of one parabolic band with as many electrons and the same conductivity or Seebeck coefficient. Those are of the electrons alone, and count the undoped crystal's own among them.", "The values without an axis are for grains of all orientations side by side.", "While one sign of carrier conducts, the coefficient depends on how the relaxation time changes with energy, and not on its length. The second set of values has scattering in proportion to the density of states, which in doped crystals missed measurements by more, nearly always falling short, and sometimes had the wrong sign.", "Doping only moves the Fermi level in the static crystal's bands, which is crude at 10²¹ per cm³. Phonon drag and polarons are left out, and whether the crystal can be so doped or so heated isn't calculated.", "The remaining notes are on the crystal's structure and ground state.", "A real form can lie above another if it is made at high pressure or temperature. DFT can also misrank two forms, as r²SCAN puts rutile above anatase, and hcp Co above bcc.", "r²SCAN puts Cu's and Ag's filled d levels too high, so such a compound's gap is typically 0.6 to 1.1 eV too narrow, and can close."], "caution": "Some of these results are doubtful; see the notes after them.", "structure": {"cell": {"a": 3.387, "b": 14.137, "c": 7.781}, "sites": [["Ag", "4a", 0, 0, 0], ["Ta", "4c", 0, 0.2627, 0.25], ["S", "4c", 0, 0.8962, 0.25], ["S", "8f", 0, 0.3266, 0.5707]], "relaxed_in": "r²SCAN", "starting_structure": "a calculated one from the Materials Project"}, "values": {"net_doping_per_cm3": [1e+18, 1e+19, 1e+20, 1e+21], "seebeck_coefficient_microvolt_per_K": {"300 K": [-398, -208, -68, -28], "600 K": [-272, -294, -130, -53], "900 K": [2, -240, -181, -76]}, "seebeck_coefficient_with_scattering_by_density_of_states_microvolt_per_K": {"300 K": [-344, -160, -34, -8], "600 K": [-258, -236, -74, -8], "900 K": [-10, -191, -109, -11]}, "seebeck_coefficient_by_axis_microvolt_per_K": {"a": {"300 K": [-397, -208, -71, -35], "600 K": [-362, -300, -137, -66], "900 K": [-141, -299, -196, -94]}, "b": {"300 K": [-401, -211, -70, -27], "600 K": [-351, -298, -130, -51], "900 K": [-104, -280, -179, -72]}, "c": {"300 K": [-396, -206, -66, -22], "600 K": [-175, -288, -124, -41], "900 K": [112, -176, -171, -58]}}, "conductivity_over_relaxation_time_1e18_per_ohm_m_s": {"300 K": [0.057, 0.57, 5.0, 35], "600 K": [0.079, 0.52, 4.7, 34], "900 K": [0.41, 0.61, 4.4, 32]}, "conductivity_over_relaxation_time_by_axis_1e18_per_ohm_m_s": {"a": {"300 K": [0.05, 0.49, 4.3, 39], "600 K": [0.063, 0.46, 4.2, 38], "900 K": [0.28, 0.52, 4.1, 37]}, "b": {"300 K": [0.049, 0.49, 4.5, 29], "600 K": [0.064, 0.46, 4.2, 28], "900 K": [0.29, 0.51, 3.9, 27]}, "c": {"300 K": [0.073, 0.72, 6.1, 36], "600 K": [0.11, 0.65, 5.7, 34], "900 K": [0.65, 0.79, 5.2, 32]}}, "undoped_seebeck_coefficient_microvolt_per_K": {"300 K": 64, "600 K": 53, "900 K": 48}, "undoped_seebeck_coefficient_with_scattering_by_density_of_states_microvolt_per_K": {"300 K": -46, "600 K": 6, "900 K": 27}, "undoped_seebeck_coefficient_by_axis_microvolt_per_K": {"a": {"300 K": -237, "600 K": -125, "900 K": -98}, "b": {"300 K": -214, "600 K": -100, "900 K": -60}, "c": {"300 K": 279, "600 K": 182, "900 K": 152}}, "undoped_conductivity_over_relaxation_time_1e18_per_ohm_m_s": {"300 K": 0.00042, "600 K": 0.061, "900 K": 0.41}, "undoped_conductivity_over_relaxation_time_by_axis_1e18_per_ohm_m_s": {"a": {"300 K": 0.00027, "600 K": 0.04, "900 K": 0.27}, "b": {"300 K": 0.00027, "600 K": 0.041, "900 K": 0.28}, "c": {"300 K": 0.00073, "600 K": 0.1, "900 K": 0.67}}, "undoped_carriers_of_each_sign_per_cm3": {"300 K": 3400000000000000.0, "600 K": 5.4e+17, "900 K": 3.9e+18}, "fermi_level_above_the_conduction_band_bottom_eV": {"300 K": [-0.05, 0.02, 0.15, 0.5], "600 K": [-0.16, -0.04, 0.13, 0.49], "900 K": [-0.19, -0.11, 0.09, 0.47]}, "conductivity_mass_in_electron_masses": {"300 K": [0.49, 0.5, 0.57, 0.82], "600 K": [0.54, 0.54, 0.6, 0.84], "900 K": [0.59, 0.6, 0.64, 0.88]}, "seebeck_mass_in_electron_masses": {"300 K": [0.47, 0.48, 0.51, 0.94], "600 K": [0.5, 0.5, 0.54, 0.9], "900 K": [0.55, 0.55, 0.59, 0.88]}, "highest_power_factor_over_relaxation_time_1e10_W_per_m_K2_s": {"300 K": 3.0, "600 K": 10, "900 K": 19}, "doping_at_that_power_factor_per_cm3": {"300 K": 7e+20, "600 K": 7e+20, "900 K": 7e+20}, "seebeck_coefficient_at_that_power_factor_microvolt_per_K": {"300 K": -34, "600 K": -62, "900 K": -89}, "with_a_coefficient_of_at_least_100_microvolt_per_K": {"highest_power_factor_over_relaxation_time_1e10_W_per_m_K2_s": {"300 K": 2.8, "600 K": 8.0, "900 K": 19}, "doping_at_that_power_factor_per_cm3": {"300 K": 3e+19, "600 K": 2e+20, "900 K": 5e+20}, "seebeck_coefficient_at_that_power_factor_microvolt_per_K": {"300 K": -136, "600 K": -101, "900 K": -100}}, "gap_of_these_bands_eV": 0.41}, "ground_state": {"method": "r²SCAN", "program": "dft", "energy_above_hull_meV_per_atom": 11, "magnetic_order": "none"}, "notes_on_the_results": {"notes": ["The bands are r²SCAN's, corrected by a fit to HSE06's own levels at 42 k-points. Near the edges the fit misses a point that is left out of it by about 2 meV, on average.", "The bands have a gap of 0.41 eV, against a gap of 0.02 eV in r²SCAN with spin–orbit coupling. HSE06 was made self-consistent on a thin k-mesh, which can widen a narrow gap by about 0.05 eV.", "Within 0.3 eV of their bottom, the conduction bands have minima at Γ (one valley).", "If the real crystal has a gap, even HSE06 may leave it too narrow or closed, since the structure was relaxed without one, which can move the bonds that set it.", "The undoped crystal's own electrons and holes change the coefficient by 10 μV/K or more up to 10¹⁸ per cm³ at 600 K and up to 10¹⁹ at 900 K, and the second set's often at heavier doping and lower temperature too. Those values, of which some even have their sign reversed, hang on the gap, and on giving electrons and holes the same relaxation time.", "The undoped values hang on the gap, and the coefficient above all on the assumption that electrons and holes have the same relaxation time. At 300 K the two sets disagree even in its sign, so the bands alone don't settle it. At 300 K they hold only for a perfect crystal, since a real one's defects can outnumber so few carriers.", "The highest power factor is sought among the dopings of 10¹⁷ to 10²¹ per cm³ that give the coefficient the carriers' own sign, and leave the Fermi level within 0.5 eV of the gap. At 300, 600 and 900 K its coefficient is under 100 μV/K in size, so the carriers' own conduction of heat would leave a poor thermoelectric.", "The remaining notes are on the crystal's structure and ground state.", "The crystal's relaxation began in space group Cmc2_1 with 10 atoms in the primitive cell, and ended within 0.03 Å of the higher symmetry of space group Cmcm.", "The crystal lies 11 meV per atom above another structure of this formula, one from our own calculations in space group P-1."]}, "run_times": {"this_property": ["r²SCAN+SOC single point with band energies, 5 runs (10 atoms, 270 k-points): from 20 s (bands at 8 k-points) to 40 s (bands at 80 k-points) on 16 vCPUs (AMD EPYC), summing to 2.7 min.", "Gaussian-process model of a hybrid's correction to the bands, 3 runs: 1 s each on 4 vCPUs (AMD EPYC), summing to 3 s.", "HSE06+SOC single point with band energies, 2 runs (10 atoms, 36 k-points, light settings): 2.0 min (bands at 12 k-points) and 3.0 min (bands at 18 k-points) on 16 vCPUs (AMD EPYC).", "BoltzTraP2, band interpolation and Boltzmann transport (10 atoms, 6 bands, 177 irreducible k-points): 4 s on 4 vCPUs (AMD EPYC).", "BoltzTraP2, band interpolation and search for valleys (10 atoms, 6 bands, 177 irreducible k-points): 3 s on 4 vCPUs (AMD EPYC).", "Together these used 2.1 vCPU-hours."]}}